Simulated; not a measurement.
{"formula": "RbLiUCl6", "space_group": "P-31c", "property": "magnetic ground state among collinear orders", "method": {"name": "r²SCAN+U (U = 1 eV on uranium)", "program": "dft", "known_error": "On oxides and halides of Ce and uranium we have tested it on only two measured magnets, which are too few to give its error."}, "notes": ["The moments are spins alone, and a site's is that within a sphere whose radius is about 0.4 of its atom's shortest bond.", "The values with spin–orbit coupling rest on a further run, with no atom moved and the spins started along c. All the others leave it out. A small change in an actinide's spin doesn't show that the coupling matters little.", "The moments on uranium are the spins alone, without the orbital moment, which opposes the spin and is usually as large or larger. The real moments on uranium, and their order, may be quite different, or they may vanish.", "In our tests on UO₂, CeO₂ and CeF₃, the gap in r²SCAN+U was about 1 to 3 eV too narrow (against the measured gaps in Chen and Kaltsoyannis, J. Phys. Chem. C 126, 11426, 2022; Lukens et al., Chemical Science, 2023; and Itoh et al., Journal of Luminescence, 2009).", "With spin–orbit coupling a gap in r²SCAN+U is usually too narrow, so it needn't be nearer the real one than the gap without."], "caution": "Some of these results are doubtful; see the notes after them.", "structure": {"cell": {"a": 6.761, "c": 14.709}, "sites": [["Rb", "2b", 0, 0, 0], ["Li", "2c", "1/3", "2/3", 0.25], ["U", "2d", "2/3", "1/3", 0.25], ["Cl", "12i", -0.0036, 0.3671, 0.6471]], "relaxed_in": "r²SCAN+U (U = 1 eV on uranium)", "starting_structure": "a calculated one from the Alexandria database"}, "values": {"magnetic_order": "ferromagnetic", "kind_of_order_is_decided_in_this_method": false, "net_moment_μB_per_formula_unit": 2.0, "magnetisation_T": 0.08, "site_moments_μB": {"U": 1.89}, "with_spin_orbit": {"sizes_of_spin_moments_μB": {"U": 1.77}, "net_spin_moment_μB_per_formula_unit": 1.9}, "without_it_on_the_same_k_points": {"sizes_of_spin_moments_μB": {"U": 1.89}, "net_spin_moment_μB_per_formula_unit": 2.0}, "list_of_orders": [{"order": "parallel spins", "energy_meV_per_magnetic_atom": 0}, {"order": "spins opposed in none of the U–U pairs at 6.76 Å and half at 8.33 Å", "energy_meV_per_magnetic_atom": 0.0}, {"order": "spins opposed in none of the U–U pairs at 6.76 Å and all at 8.33 Å", "energy_meV_per_magnetic_atom": 0.0}, {"order": "spins opposed in 2/3 of the U–U pairs at 6.76 Å and half at 8.33 Å", "energy_meV_per_magnetic_atom": 0.2}]}, "ground_state": {"method": "r²SCAN+U", "program": "dft", "energy_above_hull_meV_per_atom": 4}, "notes_on_the_results": {"notes": ["By their coarse meshes of k-points, the list's energies can be several meV off.", "The lowest orders that were compared lie within 1 meV per magnetic atom of each other, so in this method the crystal would order only below about 10 K, if at all, unless other pairs of spins couple more strongly.", "The magnetic order is undecided, since the lowest states are too close to rank with confidence. One of them has opposed spins and no net moment, and the values are for another.", "This is the lowest state found from seven collinear starts. The list's distances and energies, per U, are from rougher runs with fewer k-points, on the structure relaxed from parallel spins. The list leaves out further states, from +0.2 up.", "The electrons with a U may settle in several states, and this is the lowest that a search found in this cell."]}}